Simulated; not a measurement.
{"formula": "Zr4CSb2P", "space_group": "P-3m1", "property": "Mössbauer parameters", "of": {"nucleus": "121Sb"}, "method": {"name": "r²SCAN", "program": "dft", "known_error": "In our tests its isomer shifts missed 16 measured ones by 0.5 mm/s on average, and its quadrupole couplings missed 83 measured ones of various elements, three of them Sb's, by 10% in the median."}, "notes": ["The parameters are for atoms at rest. Velocities are for the γ ray of 37.13 keV. The coupling is eQVzz, for the ground level's tabulated quadrupole moment Q of −543 mb (Stone, IAEA, INDC(NDS)-0833, 2021).", "The isomer shift is against InSb, from the density at the nucleus by a straight line that is fitted to the measured shifts of 16 sites. In our tests that line put InSb itself at +0.47 mm/s, and not at zero. How well it ranks similar crystals hasn't been tested.", "Spin–orbit coupling is left out, which can move the gradients at and beside Sb. In our tests it moved some heavy elements' by next to nothing, and Bi's in Bi₂Se₃ by over half."], "values": {"sites": {"Sb": {"isomer_shift_mm_per_s": 1.06, "quadrupole_coupling_mm_per_s": 4.3, "Vzz_1e21_V_per_m2": -9.82, "asymmetry": 0, "Vzz_axis": "along c"}}}, "structure": {"cell": {"a": 3.65, "c": 13.624}, "sites": [["Zr", "2d", "1/3", "2/3", 0.0873], ["Zr", "2d", "1/3", "2/3", 0.3929], ["C", "1a", 0, 0, 0], ["Sb", "2d", "1/3", "2/3", 0.7577], ["P", "1b", 0, 0, 0.5]], "relaxed_in": "r²SCAN", "starting_structure": "a calculated one from the Open Quantum Materials Database"}, "ground_state": {"method": "r²SCAN", "program": "dft", "energy_above_hull_meV_per_atom": 75, "magnetic_order": "none"}, "notes_on_the_results": {"notes": ["By Löwdin's projections, Sb's valence shell holds 1.55 s and 3.70 p electrons, of which the p orbital along the axis of Vzz holds 1.31 electrons, and the two across it 1.20 each on average. These counts move charge from anions to cations, so they compare only between sites with like neighbours, and to about 0.03 electron. In our tests an imbalance of under 0.2 electron followed the gradient poorly. In a few test crystals an s electron was worth about −19 mm/s of shift, and a p electron +1."]}, "run_times": {"this_property": ["r²SCAN single point with electric field gradients, 2 runs (8 atoms): 8 s (2,904 k-points) and 8 s (1,445 k-points) on 16 vCPUs (AMD EPYC).", "r²SCAN single point (8 atoms, 784 k-points): 22 s on 4 vCPUs (AMD EPYC).", "Together these used 5.7 vCPU-minutes."]}}